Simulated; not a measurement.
{"formula": "SrIn2As2", "space_group": "P6_3/mmc", "property": "the elastic constants, and the bulk, shear and Young's moduli", "method": {"name": "small strains, starting from the crystal as relaxed in BEEF-vdW", "program": "VASP 6.6.1", "run_in": "BEEF-vdW", "as_run": ["VASP strained the relaxed crystal, in BEEF-vdW."], "in_general": "The cell is strained slightly along each independent direction, its atoms are relaxed, and the elastic constants are read from the stresses, in the ground state's own method and magnetic order. The moduli are Hill's means for a dense polycrystal at 0 K. They say how a perfect crystal gives at first, and nothing of when it yields or breaks. Our DFT code, VASP or ABINIT gives the forces and stresses, and our own scripts fit the constants to them. Outside our DFT code they also relax the atoms, and they correct VASP's stress for its cutoff."}, "notes": ["VASP strained the relaxed crystal, in BEEF-vdW."], "values": {"bulk_modulus_in_GPa": 40, "shear_modulus_in_GPa": 27, "Young's_modulus_in_GPa": 66}, "structure": {"cell": {"a": 4.34, "c": 18.447}, "sites": [["Sr", "2a", 0, 0, 0], ["In", "4f", "1/3", "2/3", 0.1724], ["As", "4f", "1/3", "2/3", 0.6078]], "relaxed_in": "BEEF-vdW", "starting_structure": "a calculated one from the Materials Project"}, "notes_on_the_results": {"notes": ["Elastic constants in GPa (atoms relaxed under strains of about 1%, x along a and y in the plane of a and b): C₁₁ = 77.1, C₁₂ = 19.9, C₁₃ = 21.3, C₃₃ = 77.8, C₄₄ = 24.8.", "A polycrystal, by Hill's mean: bulk modulus 39.7 GPa, shear modulus 26.9 GPa, Young's modulus 65.8 GPa, Poisson's ratio 0.22."]}, "run_times": {"this_calculation": ["The learned potential PET-OMat, finite-difference Hessian to precondition DFT's relaxation, 5 runs (10 atoms): 8 to 15 s each on 4 vCPUs, summing to 65 s.", "VASP, BEEF-vdW relaxation in a fixed cell for the elastic constants, 5 runs (10 atoms, 676 k-points): from 16 min (2 steps) to 49 min (3 steps) on 16 vCPUs (AMD EPYC), summing to 2.4 h.", "VASP, BEEF-vdW single point for the elastic constants (10 atoms, 676 k-points): 11 min on 16 vCPUs (AMD EPYC).", "Together these used 42 vCPU-hours."]}}